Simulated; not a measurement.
{"formula": "Ba2BN2F", "space_group": "Pnma", "property": "point defect", "of": {"defect": "O on F's site"}, "method": {"name": "HSE06 supercell at one k-point, with the atoms held where r²SCAN left them after a search in PBEsol, and corrected for its size", "program": "VASP 6.6.1, with our DFT code for the band gap and the permittivities, and pydefect 0.10.1 for the correction", "known_error": "Only two deep acceptors' levels were checked, which were 0.06 and 0.13 eV deeper than measured; it binds localised holes less deeply than our study in r²SCAN, by up to 2 eV in the widest gaps."}, "notes": ["Charges from +1 to −1 were calculated, in a supercell of 72 atoms whose images lie 10.5 Å apart. There, at one mean-value k-point, away from Γ, VASP relaxed eight defect structures with PBEsol, and then, with r²SCAN, the best at each charge that the defect held. A relaxation stops, often at its first step in the second functional, once it is predicted to gain under 4 meV more in the first or 8 meV in the second, and that gain is counted. One that runs out of steps may have up to 50 meV left. The size correction (after Kumagai and Oba) uses a static permittivity of 12.8 to 13.0 by axis.", "Only the nearest neighbours are listed, so longer bonds may be left out.", "The remaining notes are on the crystal's structure and ground state.", "The gap in r²SCAN is typically 20 to 30% too narrow, by our tests."], "caution": "Some of these results are doubtful; see the notes after them.", "values": {"host_band_gap_eV": 3.69, "stable_charges": [0, -1], "further_charges_may_be_stable": true, "transition_levels": [{"charges": "0/-1", "above_valence_band_eV": null, "below_conduction_band_eV": null}]}, "structure": {"cell": {"a": 10.607, "b": 4.192, "c": 10.536}, "sites": [["Ba", "4c", 0.0287, 0.25, 0.1654], ["Ba", "4c", 0.1777, 0.25, 0.5144], ["B", "4c", 0.2226, 0.25, 0.8299], ["N", "4c", 0.1422, 0.25, 0.9293], ["N", "4c", 0.3111, 0.25, 0.7397], ["F", "4c", 0.4495, 0.25, 0.0949]], "relaxed_in": "r²SCAN", "starting_structure": "a guess, made by putting other elements into another crystal's structure, and relaxing or resizing it with learned potentials"}, "ground_state": {"method": "r²SCAN", "program": "our DFT code", "energy_above_hull_meV_per_atom": 0, "magnetic_order": "none"}, "notes_on_the_results": {"notes": ["VASP then ran HSE06 on two of the defect's structures and on the perfect cell, with the atoms held. Those are the states that were stable in r²SCAN or might become so, and the hybrid hasn't tested any other charge. The valence-band top is the perfect cell's highest level, moved by r²SCAN's step from its k-point to the true top, and the gap of 3.7 eV is HSE06's by our DFT code.", "As the Fermi level rises through the gap, the defect's charge goes from 0 to −1. (0/−1) isn't settled: at a charge of 0, the study in r²SCAN, with self-interaction taken out, traps its hole, and the hybrid binds it less than that study does, and by under 0.6 eV if at all, on a structure from that study. It isn't known whether the defect can turn positive.", "Counting from the valence-band top, the study from r²SCAN's energies, in the same gap, has (0/−1) at 0.60 eV. That study's energy at a charge of 0 isn't plain r²SCAN's, whose self-interaction tends to spread a carrier. The trapped hole's energy is taken from its orbital, as calculated in the same structure without that carrier.", "At a charge of −1, it has 4 Ba at 2.50 to 2.56 Å and 2 F at 3.18 Å, where F had 4 Ba at 2.63 to 2.68 Å and 2 F at 3.09 Å.", "With self-interaction taken out, the study in r²SCAN traps a hole 0.60 eV from the valence-band top, at a charge of 0. Methods can differ by half an eV or more on such a carrier, even on one structure.", "These further numbers aren't settled. A state at a charge of 0 isn't counted, since a carrier is bound less than in r²SCAN with its self-interaction taken out. If it is counted, then by HSE06's own states, at 0 and −1, (0/−1) lies 0.23 eV above the valence-band top. The energy of so spread a hole depends on the cell. At its one k-point, the perfect crystal's highest filled level lies 0.12 eV below the valence-band top, and the hole gains up to 0.09 eV by exchange with itself.", "No starting structure put a second hole into the first one's distortion, so a state with two may lie lower than any here, which would deepen its level or add one.", "HSE06 often makes so wide a gap too narrow, by a few tenths of an eV or, in the widest, by over 2 eV, so levels may lie further from one edge or both than is given, and one just inside the true gap may be missed."]}, "run_times": {"this_property": ["Our DFT code, r²SCAN single point (24 atoms, 24 k-points): 17 s on 4 vCPUs (AMD EPYC).", "Our DFT code, HSE06 single point with band energies (24 atoms, 32 k-points, bands at 1 k-point): 1.7 min on 32 vCPUs (AMD EPYC).", "Our DFT code, r²SCAN single point with band energies (24 atoms, 63 k-points, bands at 4 k-points): 26 s on 4 vCPUs (AMD EPYC).", "Our DFT code, r²SCAN DFPT Γ-point phonons, permittivity and Born charges with their ground state (24 atoms, 32 k-points, further k-points of its own for the field's response): 66 s on 16 vCPUs (AMD EPYC).", "pydefect, finite-size charge corrections, 16 runs: 2 to 8 s each on 4 vCPUs (AMD EPYC), summing to 51 s.", "Its runs, timed or not, include those on the perfect crystal, and the semilocal search for the defect's structures."]}}